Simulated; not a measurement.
{"formula": "Ba3SiO", "space_group": "Pnma", "property": "lattice thermal conductivity", "of": {"temperature_K": 600}, "method": {"name": "the phonons' Boltzmann equation with three-phonon, four-phonon and isotope scattering, and wave-like tunnelling between branches, on forces from r²SCAN+rVV10", "program": "The DFT code, phono3py 4.13 and FourPhonon 1.3, with our own scripts for the force constants", "known_error": "In our tests near 300 K, some in PBEsol, crystals that were too anharmonic for this method or had imaginary modes came out at 0.3 to 4 times the measured value."}, "notes": ["The crystal is taken as perfectly ordered, and any mixing of its elements on one kind of site, as in a solid solution, would usually lower the conductivity, and greatly if their masses differ widely.", "An element's sites are numbered in the order in which the structure lists them.", "Wavevectors q are in the reciprocal axes of the conventional cell."], "caution": "Some of these results are doubtful; see the notes after them.", "structure": {"cell": {"a": 7.574, "b": 10.689, "c": 7.505}, "sites": [["Ba", "4c", 0.0147, 0.25, 0.0726], ["Ba", "8d", 0.2161, 0.0378, 0.7153], ["Si", "4c", 0.4698, 0.25, 0.9904], ["O", "4a", 0, 0, 0]], "relaxed_in": "r²SCAN+rVV10", "starting_structure": "a calculated one from the Materials Project"}, "values": {"conductivity_W_per_m_K": null}, "ground_state": {"method": "r²SCAN+rVV10", "program": "dft", "energy_above_hull_meV_per_atom": 0, "magnetic_order": "none"}, "notes_on_the_results": {"notes": ["The conductivity isn't settled, since at 600 K the calculated widths of its phonons are on average 11.3% of their frequencies, and we trust this perturbation theory only up to 8%. The fitted force constants give no imaginary phonon.", "The solution itself came to 0.82 W/(m K), as a mean over directions. That and the figures below may be far off, and count as no values. In our tests, crystals that were too anharmonic mostly came out at 0.4 to 0.9 times their measured conductivities, but CuI at 4 times. The force constants were fitted to the forces in 70 randomly displaced supercells, with Born charges found by perturbation theory with r²SCAN.", "By direction, the solution came to 0.79 W/(m K) along a, 0.82 along b and 0.84 along c.", "The heat capacity is 1.35 MJ/(m³ K). In displacements as large as classical thermal motion's, the cubic forces are 28% of the harmonic ones. The strongest bonds set that figure, which says little of a loosely held atom. Over all the modes, most of which carry little heat, the phonons' widths are on average 11.3% of their frequencies. Four-phonon collisions make 20% of the scattering of those that carry the heat.", "Half of the heat is carried by phonons below 39 cm⁻¹, and nine tenths below 164, in a spectrum that reaches 307. Half is carried by free paths of over 3.6 nm, in modes that hold 2.0% of the heat capacity. Half is carried by phonons that are faster than 1.7 km/s, and half by those that live longer than 2.6 ps. These medians follow whichever modes still carry the heat, so more scattering can raise them.", "By frequency, in steps of 25 cm⁻¹ from zero, the shares of the heat are 33, 26, 15, 10, 4, 3, 1, 1, 2 and 3%, with 3% above 250. By branch, counted from the lowest at each wavevector, the first 6 carry 18, 19, 12, 1, 1 and 1%, and the other 54 together 48%.", "These are the 8 modes with the largest shares of the heat on this mesh of 405 wavevectors, each with its number of equivalent wavevectors, its frequency, speed and lifetime, and their joint share: branch 3 at q = (0, 0, 1/9), ×2, 19 cm⁻¹, 3.7 km/s, 20 ps, 2.8%; branch 1 at q = (1/9, 1/5, 1/9), ×8, 19 cm⁻¹, 1.9 km/s, 20 ps, 2.6%; branch 2 at q = (1/9, 0, 0), ×2, 11 cm⁻¹, 2.2 km/s, 52 ps, 2.5%; branch 1 at q = (0, 0, 1/9), ×2, 10 cm⁻¹, 2.1 km/s, 52 ps, 2.2%; branch 1 at q = (1/9, 0, 1/9), ×4, 13 cm⁻¹, 1.8 km/s, 36 ps, 2.1%; branch 2 at q = (0, 1/5, 0), ×2, 14 cm⁻¹, 2.1 km/s, 34 ps, 2.1%; branch 2 at q = (1/9, 0, 1/9), ×4, 15 cm⁻¹, 2.0 km/s, 28 ps, 2.0%; branch 3 at q = (1/9, 1/5, 0), ×4, 29 cm⁻¹, 3.4 km/s, 7.8 ps, 1.9%. The modes nearest Γ also stand for the longer waves that the mesh misses, so their shares, and those of the lowest frequencies, depend on the mesh. The four-phonon rates are sampled at random, so the lifetime and share of a mode that is scattered mostly that way can be far off.", "It would be 20% higher without four-phonon scattering, the same with one isotope of each element, and the same by relaxation times, which treat every collision as resisting the flow. Tunnelling between modes gives 33% of it, or 0.27 W/(m K), which is left out of the shares of the heat above. Our own correction for the longest sound waves, which phono3py's mesh samples poorly, gives 8% of the conductivity. In grains of 100 nm, whose walls scatter every phonon, it is 0.73 W/(m K), or 89% as much. Of the heat in those grains, tunnelling aside, half is carried below 48 cm⁻¹ and nine tenths below 204, and the lowest three branches carry 40%. With the bulk crystal's tunnelling, the conductivity within such a grain is 0.71 W/(m K) along a, 0.74 along b and 0.75 along c. Tunnelling isn't calculated again for the mean values without four-phonon scattering, with one isotope of each element and in grains, but is held at 0.27 W/(m K).", "By the fitted force constants, the lowest optical mode at Γ is 33 cm⁻¹, with 98% of its kinetic energy on Ba (91% on Ba2); and the lowest mode of the waves that double the cell, at q = (0, 1/2, 0), is 28 cm⁻¹, moving the atoms mostly along c, with 93% of its kinetic energy on Ba (77% on Ba2 and 16% on Ba1). Under 40 cm⁻¹ the fit can be off by tens of cm⁻¹, and can hide a weak instability.", "At 600 K its phonons are strongly damped. Heat then also shifts their frequencies, which is left out, and can change the value by a third or more.", "A separate calculation of its harmonic spectrum, by frozen waves, found no imaginary mode at its own wavevectors.", "The remaining notes are on the crystal's structure and ground state.", "In r²SCAN+rVV10, a gap as narrow as this crystal's is often half the real one, or less."]}, "run_times": {"this_property": ["Drawing of randomly displaced supercells: 2 s on 4 vCPUs (AMD EPYC).", "r²SCAN+rVV10 single point, 74 runs: from 29 s (60 atoms, 12 k-points) to 2.8 min (100 atoms, 16 k-points) on 16 vCPUs (AMD EPYC), summing to 90 min.", "r²SCAN DFPT permittivity and Born charges with their ground state (20 atoms, 72 k-points, 486-point k-mesh for the density and further k-points of its own for the field's response): 3.0 min on 16 vCPUs (AMD EPYC).", "phono3py and FourPhonon, phonon Boltzmann transport with three-phonon scattering and randomly sampled four-phonon processes, after a fit of force constants to given forces (20 atoms, 405 three-phonon q-points): 5.5 min on 16 vCPUs (Intel Xeon).", "Together these used 26 vCPU-hours."]}}